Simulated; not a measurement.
{"formula": "La3AgN3", "space_group": "P4/mmm", "property": "electric field gradients and quadrupole couplings", "method": {"name": "r²SCAN", "program": "dft", "known_error": "In our tests on 74 crystals, 83 quadrupole couplings of various elements lay typically 10% from the measured ones, and within 25% four times in five, though small ones can be far off."}, "notes": ["The gradients are for atoms at rest. Vzz is the tensor's principal value of largest size. A coupling is the size of eQVzz/h, for the isotope's tabulated quadrupole moment Q (Stone, IAEA, INDC(NDS)-0833, 2021). A site's number counts its element's sites in the structure's order."], "caution": "Some of these results are doubtful; see the notes after them.", "values": {"sites": {"Ag": {"Vzz_1e21_V_per_m2": -18.4, "asymmetry": 0.0}, "La1": {"Vzz_1e21_V_per_m2": -3.35, "asymmetry": 0.0, "isotope": "139La", "quadrupole_coupling_size_MHz": 16.7, "highest_NQR_line_MHz": 3.57}, "La2": {"Vzz_1e21_V_per_m2": 14.3, "asymmetry": 0.0, "isotope": "139La", "quadrupole_coupling_size_MHz": 71.0, "highest_NQR_line_MHz": 15.2}, "N1": {"Vzz_1e21_V_per_m2": 0.43, "asymmetry": 0.0, "Vzz_axis": "along c (towards a neighbouring La)", "isotope": "14N", "quadrupole_coupling_size_MHz": 0.214, "highest_NQR_line_MHz": 0.161}, "N2": {"Vzz_1e21_V_per_m2": 4.18, "asymmetry": 0.0, "Vzz_axis": "along c (towards a neighbouring Ag)", "isotope": "14N", "quadrupole_coupling_size_MHz": 2.06, "highest_NQR_line_MHz": 1.55}}}, "structure": {"cell": {"a": 3.763, "c": 9.191}, "sites": [["Ag", "1a", 0, 0, 0], ["La", "1b", 0, 0, 0.5], ["La", "2h", 0.5, 0.5, 0.2231], ["N", "1d", 0.5, 0.5, 0.5], ["N", "2g", 0, 0, 0.2303]], "relaxed_in": "r²SCAN", "starting_structure": "a calculated one from the Alexandria database"}, "ground_state": {"method": "r²SCAN", "program": "dft", "energy_above_hull_meV_per_atom": 101, "magnetic_order": "none"}, "notes_on_the_results": {"notes": ["By Löwdin's projections, N1's p orbital along the axis of Vzz holds 1.34 electrons, and the two across it 1.39 each on average; N2's p orbital along the axis of Vzz holds 1.30 electrons, and the two across it 1.44 each on average. These counts move charge from anions to cations, so they compare only between sites with like neighbours, and to about 0.03 electron. In our tests an imbalance of under 0.2 electron followed the gradient poorly.", "At Ag, La1 and La2, a coarser mesh of k-points may change the gradient by up to a quarter, or by 0.04 × 10²¹ V/m² where it is small."]}, "run_times": {"this_property": ["r²SCAN single point with electric field gradients (7 atoms, 2,904 k-points): 14 s on 16 vCPUs (AMD EPYC).", "r²SCAN single point with electric field gradients (7 atoms, 1,440 k-points): 27 s on 4 vCPUs (Intel Xeon).", "r²SCAN single point (7 atoms, 726 k-points): 19 s on 4 vCPUs (AMD EPYC).", "Together these used 6.8 vCPU-minutes."]}}